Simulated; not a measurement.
{"formula": "EuSe", "space_group": "Fm-3m", "property": "relaxed structure and ground state", "method": {"name": "optB86b-vdW", "program": "VASP 6.6.1", "in_general": "The crystal is relaxed with density functional theory in VASP, a plane-wave PAW code, using optB86b-vdW, a nonlocal van der Waals functional, with spin. DFT starts from a learned potential's guess (PET-MAD or PET-OMat) where that lies near the starting structure, and from the starting structure too where the guess goes far. A few collinear magnetic orders are tried wherever a moment survives, and the relaxation keeps the starting symmetry unless such an order lowers it. All this is at 0 K, for perfectly ordered crystals, without zero-point energy, spin–orbit coupling or a Hubbard U. VASP gives the energies, forces and stresses, and our own optimiser moves the atoms and the cell, with the stress corrected for the finite cutoff.", "caveats": ["The ground state's runs didn't search the filling of the open d or f shell, so a state of lower energy, perhaps with a gap, may have been missed."]}, "caution": "Some of these results are doubtful; see the notes after them.", "structure": {"cell": {"a": 6.038}, "sites": [["Eu", "4a", 0, 0, 0], ["Se", "4b", 0.5, 0.5, 0.5]], "relaxed_in": "optB86b-vdW", "starting_structure": "a measured one from the Crystallography Open Database", "before_relaxation": {"space_group": "Fm-3m", "cell": {"a": 6.191}, "sites": [["Eu", "4a", 0, 0, 0], ["Se", "4b", 0.5, 0.5, 0.5]]}}, "values": {"volume_Å3_per_atom": 27.52, "density_g_per_cm3": 6.97, "formation_energy_eV_per_atom": -2.112, "band_gap_eV": 0.0, "magnetic_order": "ferromagnetic", "net_spin_moment_μB_per_formula_unit": 6.97, "largest_atomic_spin_moment_μB": 6.75}, "measured": ["Measured at an unlisted temperature: a = 6.191 Å (Wyckoff, Crystal Structures, volume 1, 1963; COD 9008634). The relaxed volume is 7.2% smaller."], "notes_on_the_results": {"notes": ["Relaxed EuSe: space group Fm-3m, 2 atoms in the primitive cell, 27.52 Å³ per atom, 6.97 g/cm³", "Neighbours: Eu has 6 Se at 3.02 Å [EuSe₆ octahedron]. Se has 6 Eu at 3.02 Å.", "Formation energy: −2.112 eV per atom, from bcc Eu (space group Im-3m, antiferromagnetic in optB86b-vdW) and trigonal Se (space group P3_121).", "Magnetism: ferromagnetic, with a net moment of 6.97 μB per formula unit (μ₀M = 1.476 T). The pairs that Se bridges at over 140° are Eu–Se–Eu at 6.04 Å (180°). The moments within atomic spheres, whose radii are about 0.4 of each atom's shortest bond and so grow with it, are Eu 6.75, Se −0.06 μB.", "This is the lowest state found from five collinear starts. On the structure relaxed from parallel spins, rougher runs with fewer k-points give the states these energies in meV per Eu, by the share of Eu–Eu pairs that are opposed: parallel, 0; 1/4 at 4.27 Å and half at 6.04 Å, +11.5; 2/3 at 4.27 Å and none at 6.04 Å, +22; half at 4.27 Å and all at 6.04 Å, +26. With each relaxed and with the full k-points, the best other state of short period lies 22 meV per Eu higher. An order that turns over less often, as with two layers up and two down, or unevenly, as with one spin in four, lies closer to parallel spins, at +12.0 meV per Eu with the full k-points, but isn't counted as the best other state. The list leaves out further states, from +29 up.", "Band gap (optB86b-vdW): none, as the valence and conduction bands overlap, by at least 0.38 eV. The density of states at the Fermi level, averaged over about 0.1 eV, is 0.49 per eV per atom. Its spin polarisation is 80%, in favour of the majority spin. It isn't a half-metal: the minority spin has a gap of 1.98 eV, but the Fermi level lies 0.25 eV above it. But optB86b-vdW puts europium's filled 4f states too high, which often closes a gap, and makes what is said of the two spins unreliable. The electrons here nearly fill whole bands, so the real crystal may well be a semiconductor."], "on_the_method": {"caveats": ["The density of states at the Fermi level, averaged over about 0.1 eV, is 0.49 per eV per atom. Its spin polarisation is 80%, in favour of the majority spin. It isn't a half-metal: the minority spin has a gap of 1.98 eV, but the Fermi level lies 0.25 eV above it. But optB86b-vdW puts europium's filled 4f states too high, which often closes a gap, and makes what is said of the two spins unreliable."]}}, "run_times": {"this_calculation": ["VASP, optB86b-vdW single point, 8 runs (spin-polarised): from 20 s (2 atoms, 5×5×5 k-mesh, light settings) to 6.7 min (8 atoms, 1,024 k-points) on 16 vCPUs, summing to 15 min.", "The learned potential PET-OMat, finite-difference Hessian to precondition DFT's relaxation, 4 runs: from 7 s (2 atoms) to 8 s (4 atoms) on 4 vCPUs (AMD EPYC), summing to 31 s.", "VASP, optB86b-vdW relaxation, 4 runs (spin-polarised): from 78 s (2 atoms, 1,024 k-points, 3 steps) to 9.9 min (4 atoms, 2,048 k-points, 6 steps) on 16 vCPUs (AMD EPYC), summing to 16 min.", "VASP, optB86b-vdW single point with band energies (2 atoms, 16×16×16 k-mesh, bands at 77 k-points, spin-polarised): 65 s on 16 vCPUs (AMD EPYC).", "Together these used 8.6 vCPU-hours."]}}